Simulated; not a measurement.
{"formula": "Li3DySb2", "space_group": "P-3m1", "property": "point defect", "of": {"defect": "Te on Sb's site"}, "method": {"name": "r²SCAN supercell at one k-point, searched from several starting structures in PBEsol, corrected for its size, and set against HSE06's band edges", "program": "VASP 6.6.1, with our DFT code for the band edges and the permittivity, and pydefect 0.10.1 for the correction", "known_error": "Twenty donors' levels were 0.15 eV from measured ones on average, but the seven deeper than 0.1 eV were 0.4 off and the worst 1.4; formation energies were 0.5 eV off for Schottky and Frenkel pairs, nearly all in halides, and a like calculation of neutral oxygen vacancies was 0.8 eV off; those tests had no host whose gap r²SCAN closes."}, "notes": ["Charges from +1 to −1 were calculated, in a supercell of 54 atoms whose images lie 10.6 Å apart. There, at one mean-value k-point, away from Γ, VASP relaxed ten defect structures with PBEsol, and then, with r²SCAN, the best at each charge that the defect held. A relaxation stops, often at its first step in the second functional, once it is predicted to gain under 4 meV more in the first or 8 meV in the second, and that gain is counted. One that runs out of steps may have up to 50 meV left. The size correction (after Kumagai and Oba) uses a static permittivity of 24 to 28 by axis, from our DFT code's perturbation theory with r²SCAN. That functional gives this crystal next to no gap, so the permittivity is a rough one, from a coarse k-mesh that avoids the points of high symmetry.", "The remaining notes are on the crystal's structure and ground state.", "Dy is calculated as trivalent, with its 4f electrons held in the core, so their moment and levels are left out. Its PAW file is pslibrary's, regenerated with an added f projector that was set by agreement with VASP.", "The ground state's values with spin–orbit coupling are our DFT code's without it, plus the changes that VASP finds in r²SCAN, since our DFT code can't add it with our PAW files that hold 4f electrons in the core."], "caution": "Some of these results are doubtful; see the notes after them.", "values": {"host_band_gap_eV": 0.12, "stable_charges": [1, 0], "transition_levels": [{"charges": "+1/0", "above_valence_band_eV": 0.12, "below_conduction_band_eV": 0.01, "kind": "shallow donor"}], "formation_energy_with_fermi_level_at_valence_band_top_eV": {"+1": 0.14, "0": 0.26}, "formation_energy_with_fermi_level_in_mid_gap_eV": 0.2, "growth_for_these_energies": {"favours_the_defect": "most", "chemical_potentials_from_elements_at_0_K_eV": {"Te": -3.22, "Sb": -2.5}, "in_equilibrium_with": ["solid Li₂Te from the Materials Project", "solid LiDySb (structure by analogy)"]}}, "structure": {"cell": {"a": 4.527, "c": 7.172}, "sites": [["Li", "1a", 0, 0, 0], ["Li", "2d", "1/3", "2/3", 0.1475], ["Dy", "1b", 0, 0, 0.5], ["Sb", "2d", "1/3", "2/3", 0.7479]], "relaxed_in": "r²SCAN", "starting_structure": "a calculated one from the Materials Project"}, "ground_state": {"method": "r²SCAN", "program": "our DFT code", "energy_above_hull_meV_per_atom": 0, "magnetic_order_without_4f_moments": "none"}, "notes_on_the_results": {"notes": ["Aligned by the mean electrostatic potential, HSE06's valence-band top lies 0.13 eV below r²SCAN's, and its conduction-band bottom 0.01 eV below r²SCAN's, whose gap is 0.01 eV with the supercell's settings. Since its bands meet or nearly do, r²SCAN's edges needn't be the same states as HSE06's, so whatever rests on them is rough. Spin–orbit coupling is left out, and may narrow that gap by up to a few tenths of an eV. The 4f electrons of Dy are held in the core, so any band edge, level or trapping that they would bring is left out. Unless it is said below, a deep level stays put while those edges move, so its depth changes by that edge's shift.", "The level (+1/0) is shallow: no deeper state of its electron was found by a search that began in PBEsol, and a hydrogen-like model with a calculated band mass of 0.32 free-electron masses binds it by under 0.01 eV.", "At a charge of +1, it has 7 Li at 2.74 to 3.28 Å and 3 Dy at 3.22 to 3.26 Å, where Sb had 7 Li at 2.72 to 3.18 Å and 3 Dy at 3.16 Å.", "At a charge of −1 the extra electrons spread widely from each of the search's usual starting structures that settled in PBEsol, whose conduction band lies too low. So four distorted starting structures were relaxed again at a k-point where that band lies 0.10 eV higher. None gave a settled structure with those electrons localised in the gap. A DX centre isn't ruled out.", "With so narrow a gap in r²SCAN the bands are far from parabolic, so the band mass is rough, and so is a shallow level's depth. Only the nearest neighbours are listed, so longer bonds may be left out.", "The remaining notes are on the crystal's structure and ground state.", "The ground state's bands, in r²SCAN, touch or overlap only slightly, and that functional can close a real gap."]}, "run_times": {"this_property": ["Our DFT code, r²SCAN single point, 2 runs (6 atoms): 6 s (100 k-points) and 8 s (384 k-points) on 4 vCPUs (AMD EPYC).", "Our DFT code, HSE06 single point with band energies (6 atoms, 144 k-points, bands at 1 k-point): 38 s on 16 vCPUs (AMD EPYC).", "Our DFT code, r²SCAN single point with band energies (6 atoms, 196 k-points, bands at 4 k-points): 7 s on 4 vCPUs (AMD EPYC).", "Our DFT code, r²SCAN DFPT permittivity and Born charges with their ground state (6 atoms, 75 k-points): 1.8 min on 4 vCPUs (AMD EPYC).", "Our DFT code, r²SCAN DFPT Γ-point phonons with their ground state (6 atoms, 75 k-points): 4.2 min on 4 vCPUs (AMD EPYC).", "pydefect, finite-size charge corrections, 9 runs: 2 to 3 s each on 4 vCPUs, summing to 22 s.", "Its runs, timed or not, include those on the perfect crystal, and any on an element, but not those behind its hull of competing phases."]}}